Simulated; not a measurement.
{"formula": "CaY2Te3", "space_group": "P-3m1", "property": "electric field gradients and quadrupole couplings", "method": {"name": "r²SCAN+rVV10", "program": "dft", "known_error": "In our tests on 74 crystals, 83 quadrupole couplings of various elements lay typically 10% from the measured ones, and within 25% four times in five, though small ones can be far off."}, "notes": ["The gradients are for atoms at rest. Vzz is the tensor's principal value of largest size. A coupling is the size of eQVzz/h, for the isotope's tabulated quadrupole moment Q (Stone, IAEA, INDC(NDS)-0833, 2021). A site's number counts its element's sites in the structure's order.", "Spin–orbit coupling is left out, which can move the gradients at and beside Te. In our tests it moved some heavy elements' by next to nothing, and Bi's in Bi₂Se₃ by over half."], "caution": "Some of these results are doubtful; see the notes after them.", "values": {"sites": {"Ca": {"Vzz_1e21_V_per_m2": 0.02}, "Y": {"Vzz_1e21_V_per_m2": -0.1, "asymmetry": 0.0}, "Te1": {"Vzz_1e21_V_per_m2": -1.14, "asymmetry": 0.0}, "Te2": {"Vzz_1e21_V_per_m2": 0.21, "asymmetry": 0.0}}}, "structure": {"cell": {"a": 4.392, "c": 10.695}, "sites": [["Ca", "1a", 0, 0, 0], ["Y", "2d", "1/3", "2/3", 0.3454], ["Te", "1b", 0, 0, 0.5], ["Te", "2d", "1/3", "2/3", 0.8274]], "relaxed_in": "r²SCAN+rVV10", "starting_structure": "a calculated one from the Open Quantum Materials Database"}, "ground_state": {"method": "r²SCAN+rVV10", "program": "dft", "energy_above_hull_meV_per_atom": 19, "magnetic_order": "none"}, "notes_on_the_results": {"notes": ["At Y, Te1 and Te2, a coarser mesh of k-points may change the gradient by up to a quarter, or by 0.04 × 10²¹ V/m² where it is small.", "At Ca the asymmetry comes out as 0.00, with Vzz along c, and 43Ca's coupling and highest NQR line as 0.022 and 0.005 MHz. Only Vzz is given as a value, and it shows only that the gradient is near zero, since in a metal so small a one may be mostly the k-mesh's noise."]}, "run_times": {"this_property": ["r²SCAN+rVV10 single point with electric field gradients, 2 runs (6 atoms): 9 s (1,125 k-points) and 13 s (2,888 k-points) on 16 vCPUs (AMD EPYC)."]}}